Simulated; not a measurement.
{"formula": "Y3Ni2Rh7", "space_group": "R-3m", "property": "relaxed structure and formation energy", "method": {"name": "r²SCAN", "program": "dft", "known_error": "On alloys and other crystals with few anions or none in our tests, it missed measured formation enthalpies by 0.05 eV per atom and volumes by 1.5% on average. Its competing phases and elements may have used any of our builds. Put on one zero, their energies agreed within 0.13 meV per atom in nine of ten, but about one magnetic run in fifty ended in another state."}, "notes": ["A learned potential took the relaxation's first steps, and DFT finished it. No distortion of lower symmetry was looked for, except any that an order of spins or orbitals brings, so the crystal may be unstable against one.", "The hull is built from a list of measured and predicted phases of these elements, in the same method. Most of those were relaxed by a learned potential and then loosely by DFT, which in a few left the potential's cell as it was.", "In our tests the cohesive energies of 22 transition metals missed by 0.4 eV per atom on average, and a compound carries its elements' errors in proportion.", "The states at the Fermi level are averaged over about 0.1 eV.", "A label such as Y1 counts that element's sites, in the structure's order.", "The formation energy is relative to hcp Y (ferromagnetic in r²SCAN, unlike the real metal; the moments lower that metal by about 40 meV per Y atom), ferromagnetic fcc Ni and fcc Rh.", "Our list of phases has no other structure of this formula, so none was compared."], "structure": {"cell": {"a": 5.215, "c": 25.161}, "sites": [["Y", "3a", 0, 0, 0], ["Y", "6c", 0, 0, 0.1392], ["Ni", "6c", 0, 0, 0.3333], ["Rh", "3b", 0, 0, 0.5], ["Rh", "18h", 0.1659, 0.8341, 0.2539]], "relaxed_in": "r²SCAN", "before_relaxation": {"source": "a calculated one from the Alexandria database", "space_group": "R-3m", "cell": {"a": 5.264, "c": 25.464}, "sites": [["Y", "3a", 0, 0, 0], ["Y", "6c", 0, 0, 0.1395], ["Ni", "6c", 0, 0, 0.3333], ["Rh", "3b", 0, 0, 0.5], ["Rh", "18h", 0.1658, 0.8342, 0.2534]]}}, "values": {"formation_energy_eV_per_atom": -0.585, "energy_above_hull_meV_per_atom": 1, "cohesive_energy_eV_per_atom": 5.56, "band_gap_eV": 0.0, "states_at_fermi_level_per_eV_per_atom": 0.75, "unenhanced_sommerfeld_coefficient_mJ_per_K2_per_mol_of_atoms": 1.77, "density_g_per_cm3": 9.28, "volume_Å3_per_atom": 16.46, "magnetic_order": "none", "dimensions_of_bonding": 3, "is_polar": false, "nearest_neighbours_Å": {"Ni–Rh": 2.5, "Rh–Rh": 2.6, "Y–Ni": 3.01, "Y–Rh": 3.01}, "neighbours": {"Y1": "6 Ni at 3.01 Å, 12 Rh at 3.29 Å and 2 Y at 3.50 Å", "Y2": "12 Rh (6 at 3.01, 3 at 3.09 and 3 at 3.25 Å) and 4 Y (3 at 3.31 and 1 at 3.50 Å)", "Ni": "6 Rh (3 at 2.50 and 3 at 2.51 Å), 3 Y at 3.01 Å and 3 Ni at 3.01 Å", "Rh1": "6 Rh at 2.66 Å and 6 Y at 3.09 Å [icosahedron]", "Rh2": "2 Ni at 2.50 and 2.51 Å, 5 Rh (2 at 2.60, 2 at 2.62 and 1 at 2.66 Å) and 5 Y (2 at 3.01, 1 at 3.25 and 2 at 3.29 Å) [icosahedron]"}, "lowest_mixture_of_other_formulas": [{"formula": "YRh2", "space_group": "Fd-3m", "share_of_atoms": 0.5, "formation_energy_eV_per_atom": -0.774, "structure_is_from": "the Materials Project"}, {"formula": "YRh3", "space_group": "P6_3/mmc", "share_of_atoms": 0.333, "formation_energy_eV_per_atom": -0.598, "structure_is_from": "the Materials Project"}, {"formula": "Ni", "share_of_atoms": 0.167}], "energy_above_that_mixture_meV_per_atom": 1}, "notes_on_the_results": {"notes": ["The relaxed crystal is itself among the listed phases, one from Alexandria.", "No lower state came from starting with parallel or opposed spins."]}, "run_times": {"relaxation_and_ground_state": ["The learned potential PET-OMat, first guess at the structure, which DFT may not use (12 atoms): 9 s on 4 vCPUs (AMD EPYC).", "r²SCAN single point, 8 runs (12 atoms): from 10 s (200 k-points, light settings) to 42 s (196 k-points, spin-polarised, light settings) on 4 vCPUs (AMD EPYC), summing to 3.0 min.", "r²SCAN single point, 3 runs (24 atoms, spin-polarised, light settings): from 18 s (98 k-points) to 34 s (100 k-points) on 16 vCPUs (AMD EPYC), summing to 80 s.", "r²SCAN relaxation, 2 runs (12 atoms, 4 steps): 9 s (196 k-points) and 14 s (500 k-points) on 16 vCPUs (AMD EPYC).", "r²SCAN single point with band energies (12 atoms, 256 k-points, bands at 150 k-points): 14 s on 16 vCPUs (AMD EPYC).", "Together these used 44 vCPU-minutes."]}}